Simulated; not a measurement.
{"formula": "KGdTe2", "space_group": "R-3m", "property": "Bader charges", "method": {"name": "r²SCAN+rVV10, with Bader's analysis of the density", "program": "our DFT code", "known_error": "In our tests on over 100 crystals, our DFT code's and VASP's mean charges of an element differed by 0.01 e in the median, and by about 0.3 e at most, in perchlorates, where our DFT code's match a calculation with all the electrons."}, "notes": ["A Bader charge is not an oxidation state: in a salt it's usually smaller, and in an alloy it also counts how the atoms share the space.", "Our own script averages the atoms' charges, and gives any maximum of the density on a bond between two like atoms of a non-metal or metalloid to those atoms.", "The values leave out spin–orbit coupling.", "The remaining notes are on the crystal's structure and ground state.", "The gap in r²SCAN+rVV10 is typically 20 to 30% too narrow, by our tests.", "With spin–orbit coupling a gap in r²SCAN+rVV10 is usually too narrow, so it needn't be nearer the real one than the gap without.", "r²SCAN+rVV10 can choose the wrong magnetic order, or give one to a crystal that really has none."], "structure": {"cell": {"a": 4.501, "c": 24.287}, "sites": [["K", "3a", 0, 0, 0], ["Gd", "3b", 0, 0, 0.5], ["Te", "6c", 0, 0, 0.2378]], "relaxed_in": "r²SCAN+rVV10", "starting_structure": "a measured one from the Crystallography Open Database"}, "values": {"mean_charges_e": {"K": 0.79, "Gd": 1.78, "Te": -1.28}, "mean_basin_volumes_Å3": {"K": 22.2, "Gd": 19.0, "Te": 50.4}}, "ground_state": {"method": "r²SCAN+rVV10", "program": "our DFT code", "energy_above_hull_meV_per_atom": 0, "magnetic_order": "antiferromagnetic"}, "run_times": {"this_property": ["Our DFT code, r²SCAN+rVV10 single point with Bader charges (8 atoms, 128 k-points, spin-polarised): 12 s on 16 vCPUs (AMD EPYC)."]}}